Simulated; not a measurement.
{"formula": "Rb5LiO2Te", "space_group": "P4/mmm", "property": "point defect", "of": {"defect": "Te vacancy"}, "method": {"name": "DD-RSH-CAM supercell at one k-point, with the atoms held where r²SCAN+rVV10 left them after a search in PBEsol, and corrected for its size", "program": "VASP 6.6.1, with our DFT code for the band gap and the permittivities, and pydefect 0.10.1 for the correction", "known_error": "Seven anion vacancies' levels were 0.2 eV from measured ones on average."}, "notes": ["Charges from +2 to 0 were calculated, in a supercell of 54 atoms whose images lie 12.3 Å apart. There, at one mean-value k-point, away from Γ, VASP relaxed six defect structures with PBEsol, and then, with r²SCAN+rVV10, the best at each charge that the defect held. A relaxation stops, often at its first step in the second functional, once it is predicted to gain under 4 meV more in the first or 8 meV in the second, and that gain is counted. One that runs out of steps may have up to 50 meV left. The size correction (after Kumagai and Oba) uses a static permittivity of 7.4 to 7.7 by axis.", "VASP then ran DD-RSH-CAM on three of the defect's structures and on the perfect cell, with the atoms held. Those are the states that were stable in r²SCAN or might become so, and the hybrid hasn't tested any other charge. The valence-band top is the perfect cell's highest level, moved by r²SCAN's step from its k-point to the true top, and the gap of 3.6 eV is DD-RSH-CAM's by our DFT code. These values leave out spin–orbit coupling, which hardly changes the ground state's gap. DD-RSH-CAM's share of exact exchange falls from 100% at short range to 31% at long range, which is the inverse of the crystal's electronic permittivity, and is half way between at 0.4 Å.", "In our tests on nine oxides of Zn, Cd or main-group metals, DD-RSH-CAM's gap was always wider than the measured one, by 0.7 eV on average. So this gap may be too wide, and levels may lie nearer one edge or both than is given.", "The remaining notes are on the crystal's structure and ground state.", "Without spin–orbit coupling, a narrow gap in r²SCAN+rVV10 of a compound of Sb, Te, Hg or Tl can be too wide as well as too narrow."], "caution": "Some of these results are doubtful; see the notes after them.", "values": {"host_band_gap_eV": 3.6, "stable_charges": [2, 1, 0], "further_charges_may_be_stable": true, "transition_levels": [{"charges": "+2/+1", "above_valence_band_eV": 1.92, "below_conduction_band_eV": 1.68}, {"charges": "+1/0", "above_valence_band_eV": 2.82, "below_conduction_band_eV": 0.79}]}, "structure": {"cell": {"a": 5.541, "c": 9.422}, "sites": [["Rb", "1a", 0, 0, 0], ["Rb", "4i", 0, 0.5, 0.2624], ["Li", "1b", 0, 0, 0.5], ["O", "2g", 0, 0, 0.3127], ["Te", "1c", 0.5, 0.5, 0]], "relaxed_in": "r²SCAN+rVV10", "starting_structure": "a calculated one from the Alexandria database"}, "ground_state": {"method": "r²SCAN+rVV10", "program": "our DFT code", "energy_above_hull_meV_per_atom": 41, "magnetic_order": "none"}, "notes_on_the_results": {"notes": ["As the Fermi level rises through the gap, the defect's charge goes from +2 to +1, then 0. (+2/+1) lies 1.92 eV above the valence-band top and 1.68 eV below the conduction-band bottom. (+1/0) lies 2.82 eV above the valence-band top and 0.79 eV below the conduction-band bottom. No negative state was found to be stable in the gap.", "Counting from the valence-band top, the study from r²SCAN+rVV10's energies, in HSE06's gap of 2.0 eV, has (+2/+1) at 0.57 eV; (+1/0) at 1.42 eV. That puts (+2/+1) 1.39 eV and (+1/0) 0.53 eV below HSE06's conduction-band bottom. Not all of that study's levels are settled.", "At a charge of +2, its 12 nearest Rb (at first 3.71 to 3.92 Å away) move about 0.25 Å outwards. At a charge of +1, with one unpaired electron, its 12 nearest Rb (at first 3.71 to 3.92 Å away) move about 0.1 Å outwards. At a charge of 0, its 12 nearest Rb (at first 3.71 to 3.92 Å away) move about 0.1 Å outwards.", "No run was made at a negative charge, since the search stops where PBEsol shows no level of the defect's own for more electrons, so such a state isn't ruled out."]}, "run_times": {"this_property": ["Our DFT code, r²SCAN DFPT permittivity and Born charges with their ground state (9 atoms, 72 k-points, further k-points of its own for the field's response): 20 s on 16 vCPUs (Intel Xeon).", "Our DFT code, RPA@r²SCAN dielectric matrix at one q-point with its ground state (9 atoms, 2 k-points, 1,207 empty bands, 150 eV screening cutoff): 39 s on 16 vCPUs (Intel Xeon).", "Our DFT code, DD-RSH-CAM single point (9 atoms, 75 k-points): 77 s on 16 vCPUs (Intel Xeon).", "Our DFT code, DD-RSH-CAM's screened stand-in single point with band energies (9 atoms, 75 k-points, bands at 1 k-point): 81 s on 16 vCPUs (Intel Xeon).", "Our DFT code, r²SCAN single point, 2 runs (9 atoms): 4 s (36 k-points) and 12 s (128 k-points) on 4 vCPUs.", "Our DFT code, r²SCAN single point with band energies, 3 runs (9 atoms): from 4 s (36 k-points, bands at 13 k-points) to 14 s (64 k-points, bands at 4 k-points) on 4 vCPUs, summing to 32 s.", "Our DFT code, HSE06 single point with band energies (9 atoms, 75 k-points, bands at 1 k-point): 70 s on 16 vCPUs (Intel Xeon).", "Our DFT code, r²SCAN DFPT Γ-point phonons, permittivity and Born charges with their ground state (9 atoms, 72 k-points, further k-points of its own for the field's response): 58 s on 16 vCPUs (AMD EPYC).", "pydefect, finite-size charge corrections, 8 runs: 2 to 4 s each on 4 vCPUs, summing to 22 s.", "Its runs, timed or not, include those on the perfect crystal, and the semilocal search for the defect's structures."]}}